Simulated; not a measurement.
{"formula": "CaAcMo2O8", "space_group": "I-4", "property": "band gap", "method": {"name": "HSE06, without phonons or spin–orbit coupling", "program": "dft", "known_error": "In our one test on a magnet of a 4d or 5d metal HSE06's gap was about 2 eV wider than the measured one, and in 44 magnetic insulators of 3d metals it missed by 0.7 eV on average."}, "notes": ["The least direct gap is taken within one spin.", "HSE06's band edges were sought on its k-mesh, at points where the ground state's bands lie at or near their edges, and where its own levels pointed to a narrower gap. So a place that symmetry doesn't fix is usually taken from those bands, and is only rough.", "Spin–orbit coupling, which is left out, may change this gap.", "An atomic sphere holds only a third to three quarters of a 4d or 5d ion's spin.", "Coordinates of k are in the reciprocal axes of the conventional cell.", "The remaining notes are on the crystal's structure and ground state.", "The gap in r²SCAN+U may be too narrow, but a U on Mo or W can also open a gap in a crystal that is really a metal.", "r²SCAN+U can choose the wrong magnetic order, or give one to a crystal that really has none.", "A U can give moments to a compound with one d electron that really has none, as it does the metal SrVO₃, and VO₂, whose ions really pair."], "caution": "Some of these results are doubtful; see the notes after them.", "structure": {"cell": {"a": 5.406, "c": 11.615}, "sites": [["Ca", "2a", 0, 0, 0], ["Ac", "2c", 0, 0.5, 0.25], ["Mo", "2b", 0, 0, 0.5], ["Mo", "2d", 0, 0.5, 0.75], ["O", "8g", 0.1387, 0.2614, 0.8331], ["O", "8g", 0.1614, 0.7522, 0.4205]], "relaxed_in": "r²SCAN+U (U = 2.7 eV on Mo)", "starting_structure": "a calculated one from the Alexandria database"}, "values": {"band_gap_eV": 1.26, "gap_type": "indirect", "valence_top_at": "near k = (0.49, 0.07, 0)", "conduction_bottom_at": "zone-boundary point k = (0, 0, 1)", "least_direct_gap_eV": 1.46, "least_direct_gap_at": "zone-boundary point k = (0.5, 0.5, 0.5)", "band_gap_with_spin_orbit_eV": null, "sizes_of_the_largest_moments_within_atomic_spheres_μB": {"Mo": 0.44}}, "ground_state": {"method": "r²SCAN+U", "program": "dft", "energy_above_hull_meV_per_atom": 29, "band_gap_eV": 0.89, "band_gap_with_spin_orbit_eV": 0.89, "magnetic_order": "ferromagnetic", "kind_of_order_is_decided_in_this_method": false}, "notes_on_the_results": {"notes": ["Both edges belong to the majority spin.", "HSE06 can hold up moments and open a false gap in a compound of a 4d or 5d metal that is really a metal, as many ruthenates and molybdates are.", "HSE06 with spin–orbit coupling isn't set up here for magnets. The change that the coupling makes in r²SCAN+U would leave a gap of 1.26 eV, but what it does to this partly filled shell there needn't hold in HSE06.", "The remaining notes are on the crystal's structure and ground state.", "The magnetic order is undecided, since the lowest states are too close to rank with confidence.", "The gap depends on the order: in r²SCAN+U and on the same k-points, another state, with opposed spins and no net moment, has a gap that is 0.10 eV wider."]}, "run_times": {"this_property": ["HSE06 single point with band energies, 2 runs (12 atoms, 4×4×4 k-mesh, bands at 1 k-point, spin-polarised): 99 s to 1.9 min each on 16 vCPUs (Intel Xeon).", "PBEsol+U single point, 2 runs (12 atoms, 16 k-points, spin-polarised): 10 to 13 s each on 4 vCPUs (Intel Xeon).", "PBEsol+U search for the lowest filling of the orbitals (12 atoms, 16 k-points, spin-polarised, light settings): 37 s on 4 vCPUs (Intel Xeon).", "Together these used 61 vCPU-minutes."]}}